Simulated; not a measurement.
{"film": "Rh", "face": "Rh(111)", "precursor": "Rh(hfac)(CO)2", "co_reactants": ["H2O2"], "abbreviations": {"Hhfac": "hexafluoroacetylacetone (enol), C5H2O2F6", "hfac": "hexafluoroacetylacetonate, C5HO2F6"}, "about": "A calculated cycle of thermal atomic layer deposition (ALD), in growth on one face of the film itself, so it says nothing of nucleation on another material. Its values are calculated, and use a measurement only where they say so. The precursor and the process may never have been tried, and volatility wasn't calculated. * marks an adsorbed species, (g) a gas and (s) a solid. Formulas show which atoms are joined, and no multiple bonds.", "caveat": "In rev-vdW-DF2's tests of this slab with Cl, CO and an adatom, a finer k-mesh than the energies' moved an energy of adsorption by up to 0.01 eV (0.6%), a wider cell (where the site was the same) by 0.04 eV (2.1%), and more held layers by 0.06 eV (3.0%), where the percentages are of those energies' mean size. The clean slab has no moment in rev-vdW-DF2, but r²SCAN+rVV10 has a magnetic state that is 3 meV an atom lower, which isn't used.", "series": ["Thermal ALD on Rh(111) with H2O2, in which the metal's precursor changes", "Thermal ALD on Rh(111) from Rh(hfac)(CO)2, in which the co-reactant changes", "Thermal ALD from Rh(hfac)(CO)2 and H2O2, in which the film or its face changes"], "conditions": "Rh(hfac)(CO)2 at 10 Pa for 2 s, then H2O2 at 100 Pa for 10 s, each followed by 5 s in vacuum.", "method": {"slab": "The slab was cut from the crystal at rev-vdW-DF2's lattice (a = 3.811 Å), and is 6.6 Å thick, with its lowest 50% of atoms held.", "dft": "Plane-wave PAW DFT in our DFT code. Each adsorbed fragment and each step was calculated alone on a slab about 11 to 14 Å wide. Learned potentials proposed poses and paths, and rev-vdW-DF2 gave the structures and the adsorbates' harmonic vibrations. r²SCAN+rVV10, optB88-vdW and RPBE are single points on those. optB88-vdW is close kin to rev-vdW-DF2, so their agreement shows little. RPBE has no dispersion, and can leave a molecule unbound on those structures, which acts as a false barrier to its landing, so its kinetics means little for bulky precursors. r²SCAN+rVV10 would make this slab a magnet, so for states with a moment it ran without spin, and rev-vdW-DF2's change with spin was added. ", "network": "The steps were listed by rule: the loss of each ligand, the scissions of small fragments, chosen transfers of H and of ligands, and the ways to volatile products. A step outside that list may be faster. A metal complex or silane that any of our cycles doses is taken only in the pose in which it lands, even where a step makes it on the face. Some have a form that is lower by 0.2 to about 2 eV, so such a step can be far too slow. A larger ligand breaks down only by the one or two routes that a rough search with the learned potential PET-MAD found easiest, and takes H in one order. That choice matters: for one Ru precursor, adding other cycles' carbon fragments cut the growth 7 to 600 times, and the precursor's own deposition thousands of times.", "rates": "Harmonic transition-state theory, on the adsorbates' own modes less a saddle's lowest, with those under 50 cm⁻¹ raised to that, and ideal gases with their full entropy. There's no tunnelling, and equivalent paths count once. Diffusion and a molecule's landing in its adsorbed state are assumed to have no barrier. An atom joins or leaves a solid, with no barrier, as a bare adatom. On a flat face a lone one usually lies well above the solid, so the last ligand may leave more easily at a real step or island. A metal atom can also do so with one of the face's O, as at a kink, and in a further run with one halogen. Either can give etching, which may or may not be real. Where DFT's layers of a compound film's own elements, or of Al or Zn, gather into islands, atoms also pass straight between those and the solids, which can speed etching as well as growth, though a step's values are a lone adatom's. Other atoms first have to leave theirs.", "simulation": "Our own mean-field rate equations, with 15 sites a nm² and nothing fitted to measurements, ran from the clean face for up to 100 cycles. Residues can go on building up for thousands, so even a growth that isn't marked as still changing may later fall, or stop. By-products never return, one with a metal, Si or B but no C or H leaves no faster than its vapour pressure in that functional allows (where it isn't also a reactant, and the calculated solids and 100 Pa of O2 can make it up; RPBE's is often many powers of ten above the others', and can give false etching), and the face keeps its structure. In a cycle, residues stay on top and block the face, and a solid that their chemical potentials favour is only noted. The precursor was also run by itself, on the steps that all its cycles on this face share, and once more with its metal's carbides, nitrides, oxides and phosphides free to grow and one atomic layer of the film within reach. Any carbon of its own can also become graphite, with no barrier, in a third such run, and in no other. In those three its own O, and its N except on a nitride, are crowded as its other fragments are. No other solid has a surface of its own, so the model can miss the growth of an oxide that ends a real window. The cycles ended sooner only where they repeated exactly, or were very slow to integrate. Any others are marked as still changing if their deposit varied by over 5% plus 0.005 atoms a nm² in the last 30, unless they swing. A swing's mean can depend on the time steps. Bare foreign adatoms that are under 1e-20 a site name no solid, unless the face also holds islands of them, or bare carbon chains.", "crowding": "A fragment's binding weakens as in DFT's layers of it, or of one with the same two or more atoms other than H, and steeply beyond the densest, which a small cell can make too sharp for a large ligand. Any other, and NH3, is raised by the layer's spreading pressure times its van der Waals footprint, and if it's volatile by at most its binding. Any attraction in DFT's layers is left out, unless single atoms gather into islands. A gas with a calculated vapour pressure counts as volatile above 1e-4 Pa, a sharp switch that can itself start or stop the growth. Only this cycle's own layers lend their curves, so another cycle on this face may crowd the same fragment differently. A molecule that may lie on top of the layer takes almost no room, so one that evaporates slowly can pile up past a layer. A metal complex's saddle is raised as its reactants are, and any other by the mean of its two sides. There are no hydrogen bonds between unlike species, so NH3 and H2O are hindered too much. In 5678 of our rev-vdW-DF2 calculations of a fragment or a saddle in a layer of another, made after this rule was chosen, the mean rise was 0.52 eV, and 0.80 eV by this rule, whose mean error was 0.50 eV (77% of the rises' mean size). 40% of those layers were of O, CO, Cl or F, and 75% on pure metals. A full layer can jam, since a step's products need their whole size in it, which can give a false lack of growth. Growth can be very sensitive to those sizes: making one residue 7% smaller cut one cycle's a hundredfold, and giving fragments that differ only in H their own sizes, in place of one, moved some onsets by over 200 K, in several functionals alike. The model also assumes that H crowds only H, that bare metal atoms crowd only each other, that a co-reactant's own O, N, halogen, Si, B, Al or Zn species crowd only each other (but for O beside a halide or oxide precursor), and that all the rest crowd each other. In DFT's layers those groups do crowd each other. The assumption stands in for a real layer's defects and for reactions on top of it, so the groups' amounts can add up to more than a real face holds. One further run has a single group. Where a layer was calculated in two cells, and its lone fragment binds more strongly in the wider one than in the narrower, that gain is left out, as is any smaller repulsion."}, "checks_against_measurements": ["This model missed our pass mark against published processes (70% of each outcome right, and temperatures within 50 K, better than guessing their median and 75% in order). So did an earlier version, whose cases guided its changes. It ran at its own doses, on flat faces, and is fitted to no case, but wasn't built blind to any. Growth counted, self-limited or not, at any temperature that the paper tried, unless one foreign solid stayed favoured. The figures are rev-vdW-DF2's. Its new cases are too few for a pass. Of 6 processes that grew the metal, it grew it in 3, but all of those are just old cases with one more dose. In 6 that grew an oxide or a nitride, it grew no metal, but nothing else either. For 7 precursors, its temperatures of decomposition were a mean 219 K from the published ones (42% of the absolute temperature; +162 K with its sign), or 120 K (23%; +40 K) if their carbon can become graphite, against 85 K for guessing their median. Many of the published ones are only upper bounds, and one is disputed. On the old cases, which are no test of the changes, it grew the metal in 19 of the 24 that did (RPBE in 4, and rev-vdW-DF2 in 2 if every adsorbate crowds every other), and wrongly in 3 of the 11 that didn't. It was off by 78 K (16%; +58 K) in 18 lowest reported temperatures of growth, against 47 K for guessing, and by 267 K (50%; +255 K) in 8 of decomposition, or 126 K (24%; +37 K) with graphite, against 86 K. Temperatures outside 50 to 650 °C count as those ends, and without graphite 9 of the 15 precursors didn't decompose below 650 °C. Most of the processes that grew the metal burn the ligands of Ru, Rh or Ir, and none confirms the model's growth from a chloride, or of a silicide or an aluminide.", "Against the tabulated enthalpies of 26 whole reactions of 12 precursors (halides, carbonyls and RuO₄), for each molecule of precursor, the mean absolute error was 1.57 eV (47% of the mean size) in rev-vdW-DF2, 1.59 (47%) in r²SCAN+rVV10, 1.94 (57%) in optB88-vdW and 1.76 (52%) in RPBE. Every one was too far uphill in every method, so the methods' spread doesn't show this error. VASP repeated three of them in all but RPBE, and was a further 0.05 to 0.36 eV uphill (2% to 13% of the error). In rev-vdW-DF2, 93 differences between them of over 0.3 eV (5.1 on average) were 15% off, and 95% had the right sign. So rev-vdW-DF2 missed our pass mark (0.5 eV and 15%). For 3 that burn two precursors' ligands, the mean absolute error was 5.53 eV (8.9% of the mean size) in rev-vdW-DF2, 4.46 (7.1%) in r²SCAN+rVV10, 5.67 (9.1%) in optB88-vdW and 4.88 (7.8%) in RPBE. So rev-vdW-DF2 missed our pass mark (the same).", "Against 15 barriers of small molecules on Ru, Rh, Ir and NiAl, derived from measurements (three are those of functionals that match molecular beams, one of them RPBE), the mean absolute error was 0.41 eV (46% of the mean size) in rev-vdW-DF2, 0.50 (55%) in r²SCAN+rVV10, 0.35 (39%) in optB88-vdW and 0.16 (18%) in RPBE. On average rev-vdW-DF2 put the 7 from the gas 0.56 eV (77%) too low, the 5 splittings on the surface 0.29 eV (31%) too low and the 3 recombinations 0.28 eV (22%) too high. In rev-vdW-DF2, 29 differences between them of over 0.2 eV (0.87 on average) were 58% off, and 86% had the right sign. So rev-vdW-DF2 missed our pass mark (0.2 eV and 25%, with differences under 50% off and 85% right in sign). RPBE met it. Trends between faces are barely tested. No measured case had a halogen, a precursor or a large ligand, or was on Mo or a silicide.", "Against 9 binding energies of H, O and small molecules on Ru, Rh and Ir, derived from measurements, the mean absolute error was 0.33 eV (29% of the mean size) in rev-vdW-DF2, 0.49 (43%) in r²SCAN+rVV10, 0.33 (29%) in optB88-vdW and 0.29 (25%) in RPBE. In rev-vdW-DF2, all of them were too strong. RPBE's error is mostly that of NH₃ and two alkanes, which it binds too weakly or not at all. In rev-vdW-DF2, 7 differences between them of over 0.2 eV (0.61 on average) were 25% off, and 100% had the right sign. So rev-vdW-DF2 missed our pass mark (0.2 eV and 25%, with differences under 50% off and 85% right in sign). Trends between faces are barely tested. No measured case had a halogen, a precursor or a large ligand, or was on Mo or a compound."], "this_network": {"fragments": 71, "steps": {"with a saddle": 124, "with no saddle on their lowest proposed path": 2, "with an estimated top": 4, "dropped, since a fragment of theirs falls apart by itself": 1, "left out for want of a value": 1}, "layers": 12, "left_out": ["CH2* + O* → CH* + OH*"]}, "how_steps_are_given": "Each functional's list is the reaction energy and the barrier (electronic, in eV), and log10 of the rate constant per second at 200, 300 and 400 °C. All are for the bare face, and count from reactants that lie apart, so crowding changes them. A rate is the constant times each reactant's coverage, and a landing's is for one site at its dose's pressure. The bonds and the prefactor are rev-vdW-DF2's, and the prefactor goes with the electronic barrier at 300 °C. The lists of fastest steps rank only scissions, chosen transfers and desorption, and not additions or most other reverse steps, which may be faster.", "cycle": {"simulation": "rev-vdW-DF2's at 325 °C", "outcome": "self-limited growth", "its last cycle's balance for each Rh atom, to two figures, without traces but with side reactions, which an endless supply of gas can make huge": "Rh(hfac)(CO)2(g) + 19 H2O2(g) → Rh(s) + 0.55 CF3CHO(g) + 0.96 CF2O(g) + 3.2 CO2(g) + 1.7 CO(g) + 0.12 H2(g) + 7.3 O2(g) + 18 H2O(g) + 2.4 HF(g)", "route": "One closed route along that cycle's net flows, for one unit of Rh. Others run beside it, so its net reaction needn't be the balance.", "net": {"reaction": "Rh(hfac)(CO)2(g) + 15/2 H2O2(g) → Rh(s) + 2 CF2O(g) + 5 CO2(g) + 7 H2O(g) + 2 HF(g)", "electronic energy, and free energy at 200, 300 and 400 °C with each gas at 1 bar, in eV": {"rev-vdW-DF2": [-24.46, -29.73, -30.77, -31.78], "r²SCAN+rVV10": [-25.02, -30.29, -31.32, -32.34], "optB88-vdW": [-24.32, -29.6, -30.63, -31.64], "RPBE": [-25.64, -30.92, -31.95, -32.97]}, "agreement": "The functionals agree on the sign at 300 °C, where they differ by up to 1.32 eV, or 4% of its mean size.", "by_other_methods": {"about": "Enthalpy at 298 K, partly from measurement. The gases and the solid's free atoms are in each method, in Gaussians, with rev-vdW-DF2's vibrations. The atoms condense by their elements' measured enthalpies of sublimation (CRC Handbook, 2000), and a compound forms from its elements in rev-vdW-DF2. It has no spin–orbit coupling, whose lowering of a heavy atom would put deposition further downhill. No rate or simulation uses it. Against the tabulated enthalpies of 12 reductions of gaseous halides and oxides by H₂, the mean absolute error was 0.46 eV (20% of the mean size) in ωB97M-V, 0.55 (23%) in ωB97M(2) and 0.35 (15%) in CCSD(T). So ωB97M-V missed our pass mark (0.5 eV and 15%). On the 26 reactions by which the slabs' methods were checked, the mean absolute error was 0.72 eV (21% of the mean size) in ωB97M-V, 0.85 (25%) in ωB97M(2) and 0.32 (9.4%) in CCSD(T). On the 3 that burn ligands, the mean absolute error was 1.68 eV (2.7% of the mean size) in ωB97M-V, 1.68 (2.7%) in ωB97M(2) and 0.32 (2.1%) in CCSD(T) (on the 1 that gave a value). No scored case had Rh or Ir.", "enthalpy_at_25_°C_eV": {"CCSD(T)": -26.2, "ωB97M-V": -26.12, "ωB97M(2)": -26.12}}}, "doses": [{"dose": "Rh(hfac)(CO)2", "sum": "Rh(hfac)(CO)2(g) + 6 O* → Rh(s) + 2 CF2O(g) + 4 CO2(g) + HF(g) + CF*", "steps": [{"step": "Rh(hfac)(CO)2(g) → Rh(hfac)(CO)2*", "rev-vdW-DF2": [-3.38, 0.0, 3.6, 3.6, 3.5], "r²SCAN+rVV10": [-4.25, 0.0, 3.6, 3.6, 3.5], "optB88-vdW": [-3.41, 0.0, 3.6, 3.6, 3.5], "RPBE": [-0.41, 0.0, 1.5, 0.8, 0.3]}, {"step": "Rh(hfac)(CO)2* → Rh(hfac)(CO)* + CO*", "rev-vdW-DF2": [0.09, 0.4, 9.3, 10.0, 10.6], "r²SCAN+rVV10": [0.2, 0.44, 8.9, 9.7, 10.3], "optB88-vdW": [0.09, 0.38, 9.5, 10.2, 10.7], "RPBE": [-0.15, 0.27, 10.7, 11.2, 11.6], "bonds_at_the_saddle": "Rh–C 2.93 Å", "log10_prefactor": 13.5}, {"step": "Rh(hfac)(CO)* → Rh(CO)* + hfac*", "rev-vdW-DF2": [0.21, 5.8, 7.0, 7.9], "r²SCAN+rVV10": [0.14, 0.6, 6.5, 7.6, 8.3], "optB88-vdW": [0.28, 0.72, 5.1, 6.4, 7.4], "RPBE": [0.25, 0.81, 4.2, 5.7, 6.7], "bonds_at_the_saddle": "Rh–O 2.77 Å", "log10_prefactor": 12.8}, {"step": "hfac* → CHC(CF3)O* + CF3CO*", "rev-vdW-DF2": [-0.02, 0.72, 6.4, 7.7, 8.6], "r²SCAN+rVV10": [-0.02, 0.78, 5.7, 7.1, 8.1], "optB88-vdW": [0.06, 0.77, 5.8, 7.2, 8.2], "RPBE": [-0.26, 0.6, 7.7, 8.8, 9.5], "bonds_at_the_saddle": "C–C 1.93 Å", "log10_prefactor": 14.0}, {"step": "CHC(CF3)O* → CC(CF3)O* + H*", "rev-vdW-DF2": [-0.05, 0.52, 8.6, 9.4, 10.0], "r²SCAN+rVV10": [-0.11, 0.52, 8.7, 9.5, 10.0], "optB88-vdW": [0.02, 0.59, 7.9, 8.8, 9.5], "RPBE": [-0.01, 0.57, 8.1, 9.0, 9.6], "bonds_at_the_saddle": "C–H 1.61 Å", "log10_prefactor": 14.0}, {"step": "CC(CF3)O* → CF3CO* + C*", "rev-vdW-DF2": [-0.1, 0.69, 6.0, 7.2, 8.1], "r²SCAN+rVV10": [-0.23, 0.67, 6.2, 7.4, 8.2], "optB88-vdW": [-0.08, 0.71, 5.8, 7.0, 7.9], "RPBE": [0.02, 0.7, 5.9, 7.1, 8.0], "bonds_at_the_saddle": "C–C 2.03 Å", "log10_prefactor": 13.3}, {"step": "CF3CO* → CF3* + CO*", "times": "2", "rev-vdW-DF2": [-0.88, 1.38, -0.8, 1.7, 3.5], "r²SCAN+rVV10": [-0.92, 1.41, -1.0, 1.5, 3.3], "optB88-vdW": [-0.89, 1.4, -0.9, 1.6, 3.4], "RPBE": [-0.99, 1.37, -0.7, 1.8, 3.6], "bonds_at_the_saddle": "C–C 2.02 Å", "log10_prefactor": 13.9}, {"step": "CF3* → CF2* + F*", "times": "2", "rev-vdW-DF2": [-0.09, 0.35, 9.2, 9.8, 10.3], "r²SCAN+rVV10": [-0.21, 0.34, 9.3, 9.9, 10.3], "optB88-vdW": [-0.09, 0.34, 9.3, 9.9, 10.4], "RPBE": [0.11, 0.45, 8.1, 8.9, 9.5], "bonds_at_the_saddle": "C–F 1.94 Å", "log10_prefactor": 12.9}, {"step": "Rh(CO)* → Rh* + CO*", "rev-vdW-DF2": [0.14, 0.35, 9.2, 9.9, 10.3], "r²SCAN+rVV10": [0.17, 0.31, 9.6, 10.2, 10.6], "optB88-vdW": [0.18, 0.34, 9.3, 9.9, 10.4], "RPBE": [0.25, 0.42, 8.5, 9.3, 9.8], "bonds_at_the_saddle": "Rh–C 2.54 Å", "log10_prefactor": 12.9}, {"step": "CF2* + O* → CF2O*", "times": "2", "rev-vdW-DF2": [0.09, 1.05, 1.8, 3.7, 5.1], "r²SCAN+rVV10": [0.09, 1.13, 0.9, 3.0, 4.5], "optB88-vdW": [0.08, 1.03, 1.9, 3.9, 5.2], "RPBE": [0.06, 1.01, 2.1, 4.0, 5.4], "bonds_at_the_saddle": "O–C 2.05 Å", "log10_prefactor": 13.0}, {"step": "CF2O* → CF2O(g)", "times": "2", "rev-vdW-DF2": [0.57, 0.57, 11.4, 12.4, 13.0], "r²SCAN+rVV10": [0.88, 0.88, 8.2, 9.7, 10.7], "optB88-vdW": [0.61, 0.61, 11.0, 12.1, 12.8], "RPBE": [-0.31, 0.0, 13.0, 13.1, 13.1], "log10_prefactor": 17.4}, {"step": "CO* + O* → CO2*", "times": "4", "rev-vdW-DF2": [0.95, 1.43, -2.1, 0.6, 2.5], "r²SCAN+rVV10": [1.12, 1.54, -3.2, -0.3, 1.7], "optB88-vdW": [0.86, 1.39, -1.6, 1.0, 2.9], "RPBE": [0.38, 1.36, -1.2, 1.3, 3.1], "bonds_at_the_saddle": "O–C 1.78 Å", "log10_prefactor": 13.2}, {"step": "CO2* → CO2(g)", "times": "4", "rev-vdW-DF2": [0.17, 0.17, 12.3, 12.4, 12.5], "r²SCAN+rVV10": [0.27, 0.27, 11.3, 11.6, 11.8], "optB88-vdW": [0.23, 0.23, 11.7, 11.9, 12.1], "RPBE": [-0.11, 0.0, 13.0, 13.1, 13.1], "log10_prefactor": 14.0}, {"step": "C* + F* → CF*", "rev-vdW-DF2": [-0.44, 1.05, 1.6, 3.5, 4.9], "r²SCAN+rVV10": [-0.21, 1.28, -0.8, 1.5, 3.2], "optB88-vdW": [-0.41, 1.06, 1.5, 3.4, 4.8], "RPBE": [-0.61, 0.95, 2.6, 4.4, 5.6], "bonds_at_the_saddle": "C–F 1.92 Å", "log10_prefactor": 12.8}, {"step": "F* + H* → HF*", "rev-vdW-DF2": [0.21, 0.78, 6.0, 7.4, 8.3], "r²SCAN+rVV10": [0.47, 0.97, 3.9, 5.6, 6.9], "optB88-vdW": [0.2, 0.79, 5.9, 7.3, 8.3], "RPBE": [-0.13, 0.68, 7.0, 8.2, 9.0], "bonds_at_the_saddle": "F–H 1.39 Å", "log10_prefactor": 14.2}, {"step": "HF* → HF(g)", "rev-vdW-DF2": [0.19, 0.19, 11.6, 11.8, 12.0], "r²SCAN+rVV10": [0.25, 0.25, 11.0, 11.3, 11.5], "optB88-vdW": [0.21, 0.21, 11.4, 11.6, 11.8], "RPBE": [0.05, 0.05, 13.0, 13.0, 13.0], "log10_prefactor": 13.5}, {"step": "Rh* → Rh(s)", "reaction_energy_eV": {"rev-vdW-DF2": -1.55, "r²SCAN+rVV10": -1.62, "optB88-vdW": -1.47, "RPBE": -1.36}}]}, {"dose": "H2O2", "sum": "15/2 H2O2(g) + CF* → CO2(g) + 7 H2O(g) + HF(g) + 6 O*", "steps": [{"step": "H2O2(g) → H2O2*", "times": "15/2", "rev-vdW-DF2": [-0.63, 0.0, 5.1, 5.1, 5.1], "r²SCAN+rVV10": [-0.79, 0.0, 5.1, 5.1, 5.1], "optB88-vdW": [0.0, 5.1, 5.1, 5.1], "RPBE": [-0.07, 0.0, 3.1, 3.1, 3.2]}, {"step": "H2O2* → 2 OH*", "times": "15/2", "rev-vdW-DF2": [-2.84, 0.04, 12.0, 12.1, 12.1], "r²SCAN+rVV10": [-3.21, 0.04, 12.0, 12.0, 12.1], "optB88-vdW": [-2.83, 0.03, 12.0, 12.1, 12.1], "RPBE": [-2.35, 0.1, 11.3, 11.5, 11.6], "bonds_at_the_saddle": "O–O 1.52 Å", "log10_prefactor": 12.4}, {"step": "2 OH* → H2O* + O*", "times": "7", "rev-vdW-DF2": [-0.26, 0.11, 12.1, 12.2, 12.2], "r²SCAN+rVV10": [-0.11, 0.26, 10.5, 10.9, 11.1], "optB88-vdW": [-0.26, 0.11, 12.1, 12.2, 12.2], "RPBE": [-0.53, 0.0, 13.0, 13.1, 13.1], "bonds_at_the_saddle": "O–H 1.32 Å, H–O 1.14 Å", "log10_prefactor": 13.2}, {"step": "H2O* → H2O(g)", "times": "7", "rev-vdW-DF2": [0.5, 0.5, 10.1, 10.8, 11.3], "r²SCAN+rVV10": [0.64, 0.64, 8.6, 9.6, 10.2], "optB88-vdW": [0.51, 0.51, 10.0, 10.7, 11.2], "RPBE": [0.08, 0.08, 13.0, 13.1, 13.1], "log10_prefactor": 15.2}, {"step": "CF* + O* → CFO*", "rev-vdW-DF2": [0.27, 1.79, -5.7, -2.4, 0.0], "r²SCAN+rVV10": [0.32, 1.88, -6.7, -3.2, -0.7], "optB88-vdW": [0.21, 1.78, -5.6, -2.3, 0.0], "RPBE": [0.08, 1.78, -5.6, -2.3, 0.1], "bonds_at_the_saddle": "O–C 1.86 Å", "log10_prefactor": 13.4}, {"step": "CFO* → CO* + F*", "rev-vdW-DF2": [-0.79, 0.27, 10.4, 10.9, 11.3], "r²SCAN+rVV10": [-0.91, 0.33, 9.8, 10.4, 10.9], "optB88-vdW": [-0.8, 0.23, 10.9, 11.3, 11.6], "RPBE": [-0.71, 0.14, 11.9, 12.1, 12.3], "bonds_at_the_saddle": "C–F 1.44 Å", "log10_prefactor": 13.3}, {"step": "OH* + F* → HF* + O*", "rev-vdW-DF2": [-0.08, 0.0, 13.0, 13.1, 13.1], "r²SCAN+rVV10": [0.18, 0.18, 12.1, 12.1, 12.1], "optB88-vdW": [-0.05, 0.0, 13.0, 13.1, 13.0], "RPBE": [-0.43, 0.0, 13.0, 13.1, 13.1], "bonds_at_the_saddle": "F–H 1.19 Å, H–O 1.21 Å", "log10_prefactor": 13.1}, {"step": "CO* + O* → CO2*", "values": "as above"}, {"step": "CO2* → CO2(g)", "values": "as above"}, {"step": "HF* → HF(g)", "values": "as above"}]}]}, "competing_reactions": {"fastest_steps_of_each_reactant_and_ligand": {"Rh(hfac)(CO)2*": [{"step": "Rh(hfac)(CO)2* → Rh(hfac)(CO)* + CO*", "values": "as above"}, {"step": "Rh(hfac)(CO)2* → Rh(CO)2* + hfac*", "rev-vdW-DF2": [0.13, 0.87, 3.9, 5.5, 6.6], "r²SCAN+rVV10": [0.09, 0.89, 3.7, 5.3, 6.4], "optB88-vdW": [0.23, 0.9, 3.6, 5.2, 6.4], "RPBE": [0.11, 0.88, 3.8, 5.4, 6.5], "bonds_at_the_saddle": "Rh–O 2.37 Å", "log10_prefactor": 13.1}, {"step": "Rh(hfac)(CO)2* → Rh(CF3C(O)CC(CF3)O)(CO)2* + H*", "rev-vdW-DF2": [0.29, 1.36, 0.4, 2.7, 4.3], "r²SCAN+rVV10": [0.29, 1.48, -0.8, 1.7, 3.5], "optB88-vdW": [0.41, 1.49, -0.9, 1.6, 3.4], "RPBE": [0.26, 1.28, 1.3, 3.4, 5.0], "bonds_at_the_saddle": "C–H 1.58 Å", "log10_prefactor": 14.7}, {"step": "Rh(hfac)(CO)2* → Rh(hfac)(CO)2(g)", "rev-vdW-DF2": [3.38, 3.38, -16.6, -10.3, -5.9], "r²SCAN+rVV10": [4.25, 4.25, -25.9, -17.9, -12.4], "optB88-vdW": [3.41, 3.41, -16.9, -10.5, -6.1], "RPBE": [0.41, 0.41, 13.0, 13.1, 13.1], "log10_prefactor": 19.5}], "H2O2*": [{"step": "H2O2* → 2 OH*", "values": "as above"}, {"step": "hfac* + H2O2* → Hhfac* + OOH*", "rev-vdW-DF2": [-0.19, 0.14, 10.8, 10.9, 10.9], "r²SCAN+rVV10": [-0.11, 0.14, 10.8, 10.8, 10.9], "optB88-vdW": [-0.18, 0.15, 10.7, 10.8, 10.9], "RPBE": [-0.09, 0.4, 8.0, 8.6, 9.0], "bonds_at_the_saddle": "O–H 1.32 Å, O–H 1.15 Å", "log10_prefactor": 12.1}, {"step": "H2O2* → H2O2(g)", "rev-vdW-DF2": [0.63, 0.63, 9.1, 10.2, 10.9], "r²SCAN+rVV10": [0.79, 0.79, 7.4, 8.8, 9.7], "optB88-vdW": [8.9, 9.9, 10.7], "RPBE": [0.07, 0.07, 13.0, 13.1, 13.1], "log10_prefactor": 15.7}], "CO*": [{"step": "CO* → CO(g)", "rev-vdW-DF2": [2.1, 2.1, -5.7, -1.9, 0.7], "r²SCAN+rVV10": [2.3, 2.3, -7.8, -3.7, -0.8], "optB88-vdW": [2.0, 2.0, -4.6, -1.0, 1.5], "RPBE": [1.58, 1.58, -0.2, 2.7, 4.6], "log10_prefactor": 16.6}, {"step": "CO* → C* + O*", "rev-vdW-DF2": [0.96, 2.8, -16.9, -11.8, -8.2], "r²SCAN+rVV10": [0.79, 2.83, -17.2, -12.1, -8.4], "optB88-vdW": [1.0, 2.84, -17.4, -12.2, -8.5], "RPBE": [1.24, 3.04, -19.5, -13.9, -10.0], "bonds_at_the_saddle": "C–O 1.86 Å", "log10_prefactor": 12.8}], "hfac*": [{"step": "hfac* + H2O2* → Hhfac* + OOH*", "values": "as above"}, {"step": "hfac* → CHC(CF3)O* + CF3CO*", "values": "as above"}, {"step": "hfac* → CF3C(O)CC(CF3)O* + H*", "rev-vdW-DF2": [0.19, 0.84, 6.0, 7.4, 8.3], "r²SCAN+rVV10": [0.27, 0.91, 5.3, 6.8, 7.8], "optB88-vdW": [0.23, 0.94, 5.0, 6.5, 7.6], "RPBE": [-0.14, 0.83, 6.2, 7.5, 8.4], "bonds_at_the_saddle": "C–H 1.66 Å", "log10_prefactor": 14.8}]}, "the_precursor_alone": {"about": "One dose and purge of the precursor on the clean face at 400 °C, in rev-vdW-DF2's simulation.", "gases_given_off_less_taken_up_per_nm2": {"CO(g)": 10, "Rh(hfac)(CO)2(g)": -3.1, "CF3CHO(g)": 2.0, "HF(g)": 0.38, "H2(g)": 0.37}, "left_on_each_nm2": {"CF*": 5.8, "F*": 2.0, "CF3*": 1.5}, "one_of_its_routes": "Rh(hfac)(CO)2(g) → Rh(s) + CF3CHO(g) + 1/2 CF3* + 3 CO(g) + 3/2 CF*", "steps": [{"step": "Rh(hfac)(CO)2(g) → Rh(hfac)(CO)2*", "values": "as above"}, {"step": "Rh(hfac)(CO)2* → Rh(hfac)(CO)* + CO*", "values": "as above"}, {"step": "Rh(hfac)(CO)* → Rh(CO)* + hfac*", "values": "as above"}, {"step": "hfac* → CF3C(O)CC(CF3)O* + H*", "values": "as above"}, {"step": "CF3C(O)CC(CF3)O* → CC(CF3)O* + CF3CO*", "rev-vdW-DF2": [-0.26, 0.64, 6.4, 7.5, 8.3], "r²SCAN+rVV10": [-0.39, 0.61, 6.8, 7.8, 8.5], "optB88-vdW": [-0.15, 0.74, 5.4, 6.7, 7.6], "RPBE": [-0.13, 0.85, 4.2, 5.6, 6.7], "bonds_at_the_saddle": "C–C 1.95 Å", "log10_prefactor": 13.1}, {"step": "CC(CF3)O* → CF3CO* + C*", "values": "as above"}, {"step": "CF3CO* + H* → CF3CHO*", "rev-vdW-DF2": [0.45, 0.7, 4.9, 6.3, 7.2], "r²SCAN+rVV10": [0.49, 0.74, 4.5, 5.9, 6.9], "optB88-vdW": [0.36, 0.69, 5.0, 6.3, 7.3], "RPBE": [0.43, 0.67, 5.2, 6.5, 7.4], "bonds_at_the_saddle": "C–H 1.38 Å", "log10_prefactor": 12.4}, {"step": "CF3CHO* → CF3CHO(g)", "rev-vdW-DF2": [1.24, 1.24, 5.6, 7.7, 9.2], "r²SCAN+rVV10": [1.63, 1.63, 1.5, 4.4, 6.4], "optB88-vdW": [1.29, 1.29, 5.1, 7.4, 8.9], "RPBE": [0.15, 0.15, 13.0, 13.1, 13.1], "log10_prefactor": 18.7}, {"step": "CF3CO* → CF3* + CO*", "values": "as above"}, {"step": "CF3* → CF2* + F*", "times": "1/2", "values": "as above"}, {"step": "Rh(CO)* → Rh* + CO*", "values": "as above"}, {"step": "CF2* → CF* + F*", "times": "1/2", "rev-vdW-DF2": [-0.68, 0.38, 9.0, 9.7, 10.2], "r²SCAN+rVV10": [-0.83, 0.38, 9.0, 9.7, 10.2], "optB88-vdW": [-0.67, 0.36, 9.2, 9.8, 10.3], "RPBE": [-0.57, 0.43, 8.5, 9.2, 9.8], "bonds_at_the_saddle": "F–C 1.85 Å", "log10_prefactor": 13.0}, {"step": "CO* → CO(g)", "times": "3", "values": "as above"}, {"step": "C* + F* → CF*", "values": "as above"}, {"step": "Rh* → Rh(s)", "values": "as above"}]}, "by_thermodynamics": {"about": "Each reactant's most favourable overall reaction by itself or with the film, whatever its rate, among the calculated solids and this network's gases, by rev-vdW-DF2's free energy at 300 °C.", "Rh(hfac)(CO)2": {"reaction": "Rh(hfac)(CO)2(g) → Rh(s) + 15/4 C(s) + 5/4 CF4(g) + 2 CO2(g) + HF(g)", "electronic energy, and free energy at 200, 300 and 400 °C with each gas at 1 bar, in eV": {"rev-vdW-DF2": [-3.29, -5.35, -5.74, -6.13], "r²SCAN+rVV10": [-3.26, -5.31, -5.71, -6.1], "optB88-vdW": [-3.15, -5.2, -5.6, -5.99], "RPBE": [-2.98, -5.03, -5.43, -5.82]}, "agreement": "The functionals agree on the sign at 300 °C, where they differ by up to 0.31 eV, or 6% of its mean size."}, "H2O2": {"reaction": "1/2 Rh(s) + H2O2(g) → 1/2 RhO2(s) + H2O(g)", "electronic energy, and free energy at 200, 300 and 400 °C with each gas at 1 bar, in eV": {"rev-vdW-DF2": [-2.43, -2.3, -2.27, -2.24], "r²SCAN+rVV10": [-2.66, -2.53, -2.5, -2.47], "optB88-vdW": [-2.54, -2.41, -2.38, -2.35], "RPBE": [-2.05, -1.92, -1.89, -1.86]}, "agreement": "The functionals agree on the sign at 300 °C, where they differ by up to 0.61 eV, or 27% of its mean size."}}, "decomposition_in_the_gas": {"method": "Single points in Gaussian bases in our DFT code, on PBE0-D3(BJ) structures, for the single steps that a search with the learned potential OrbMol-v2 found likeliest. Saddles have transition-state theory's rates, and bonds that break without one a ceiling, from rejoining at every collision. The rates are for 10 Pa of the vapour in 100 Pa of N2, and are forward ones alone, so less is lost where the products rejoin. Surfaces, chains and routes of several steps aren't counted, and can be far faster. Against 5 measured rates of silanes' and aluminium alkyls' eliminations at high pressure, the rates were off by a mean factor of 18.1 in ωB97M-V, 19.8 in PBE0-D3(BJ) and 86.0 in r²SCAN-D4. As free-energy barriers, in ωB97M-V, 8 differences between them of over 0.2 eV (0.68 on average) were 29% off, and 100% had the right sign. So ωB97M-V missed our pass mark (tenfold, with differences under 50% off and 85% right in sign). No transition metal's rate was checked, nor the slowing at low pressure. These rates aren't in the simulation.", "Rh(hfac)(CO)2": {"fastest_at_400_°C": "Rh(hfac)(CO)2 → Rh(hfac)(CO) + CO", "log10 of a ceiling on the calculated channels' forward rate per second at 200, 300 and 400 °C": {"ωB97M-V": [-3.6, 0.2, 2.9], "PBE0-D3(BJ)": [-6.6, -2.2, 0.8], "r²SCAN-D4": [-8.3, -3.6, -0.4], "ωB97M(2)": [-6.4, -2.1, 1.0], "CCSD(T)": [-5.9, -1.6, 1.3]}}, "H2O2": {"fastest_at_400_°C": "H2O2 → 2 OH", "doubts": ["The total lacks H2O2 → H2 + O2, which has no rate but may be faster."], "log10 of a ceiling on the calculated channels' forward rate per second at 200, 300 and 400 °C": {"ωB97M-V": [-11.9, -8.1, -5.5], "PBE0-D3(BJ)": [-11.1, -7.5, -4.9], "r²SCAN-D4": [-10.5, -7.0, -4.5], "ωB97M(2)": [-12.1, -8.3, -5.6], "CCSD(T)": [-11.5, -7.8, -5.2]}}}}, "simulated_growth": {"about": "Simulated every 25 °C. Growth is the metal's atoms a nm² in the last cycle, and counts from 0.15. It's unlimited, as in chemical vapour deposition, if it's over 30 or if a dose of the precursor by itself still deposits over a quarter as much after 200 to 1,900 s of it, on the shared steps, which lack any traps or routes that this cycle's add. That deposit may then still be changing, by tenfold or more. What one reactant deposits otherwise is named at about that share, and etching is a net loss of the metal. Such rates assume an endless supply of gas. Self-limited growth needn't be saturated, since the cycle may clear the residues that stop a reactant by itself. A window is where growth is self-limited, the metal's share of the deposit is within 9 at.% of the film's, the precursor doesn't go on depositing with its residues, and no foreign solid is named. One is named only if it's favoured at the end of every dose (in unlimited growth, of the precursor's), among the elements and the incomplete set of compounds, nearly all binary, that were calculated. The face also has to hold over one atom a nm² of each of its foreign elements, even if only in whole ligands, so a solid may be favoured within a window too. Of several, the one that gains most for each of its atoms is named, though another may be more stable. All four functionals put every checked deposition from a halide, a carbonyl or RuO4 too far uphill, by about half of its enthalpy's mean size, so a lack of growth, or etching, may be false even where they agree.", "doubt": "Its outcome depends on steps whose tops weren't found. The precursor's carbon has no sink in the model's main runs, so any that stays shuts the face, and limits the growth by assumption. A lack of deposition by the precursor alone, or a window's upper end, is therefore no sign that it's stable. In the other limit, if its carbon can also become graphite with no barrier, which may be too easy, the precursor alone still stops up to 650 °C in rev-vdW-DF2. Other residues, or fragments that don't reach bare C, can still shut the face, so that is no sign of stability either. Whether rev-vdW-DF2 has a window rests on which adsorbates are assumed to crowd each other.", "rev-vdW-DF2": {"outcomes": {"50 to 175 °C": "no growth of Rh, with solid C favoured", "200 °C": "self-limited growth, with solid C favoured", "225 °C": "no growth of Rh, with solid C favoured", "250 to 650 °C": "self-limited growth"}, "°C": [100, 150, 200, 250, 300, 350, 400], "Rh in a cycle": [0, 0, 0.24, 0.5, 3.4, 5.1, 5.1], "Rh from the precursor alone, with no sink for its carbon": [0, 0, 0, 0, 0, 0, 0], "Rh from the precursor alone, if its residues can form solids, and its carbon graphite, with no barrier": [0, 0, 0, 0, 0, 0, 0], "still_changing_in_the_last_cycle": "175 to 275 °C", "earlier_cycles_that_did_grow_where_the_last_doesn't,_if_ten_or_more": {"125 °C": 28, "150 °C": 42, "175 °C": 56, "225 °C": 83}, "C left in broken ligands by its first dose": [6.3, 7.3, 10, 12, 7.9, 7.4, 7.3], "at_175_°C_where_the_cycles_give_no_growth": {"left_on_each_nm2": {"O*": 8.5, "CF3C(O)O*": 4.8, "RhO(hfac)*": 0.18}, "most_limiting_step": "The face is still slowly filling with F and O, of which the doses remove less than they bring."}}, "r²SCAN+rVV10": {"outcomes": {"50 to 125 °C": "no growth of Rh, with solid C favoured", "150 to 225 °C": "self-limited growth, with solid C favoured", "250 to 650 °C": "self-limited growth"}, "°C": [100, 150, 200, 250, 300, 350, 400], "Rh in a cycle": [0, 0.18, 0.17, 0.65, 3.6, 4.8, 5.1], "Rh from the precursor alone, with no sink for its carbon": [0.015, 0.0063, 0, 0, 0, 0, 0], "Rh from the precursor alone, if its residues can form solids, and its carbon graphite, with no barrier": [0.026, 0.0074, 0, 0, 0, 0, 0], "still_changing_in_the_last_cycle": "200 to 250 °C", "earlier_cycles_that_did_grow_where_the_last_doesn't,_if_ten_or_more": {"125 °C": 12}, "C left in broken ligands by its first dose": [6.9, 7.1, 8.1, 12, 12, 7.8, 7.6], "at_125_°C_where_the_cycles_give_no_growth": {"left_on_each_nm2": {"O*": 8.6, "H*": 3.4, "CH3C*": 3.1, "CF3C(O)O*": 2.5}, "most_limiting_step": "H* + O* → OH*, in the dose and purge of H2O2. Its barrier on the bare face is 1.40 eV. Made ten times faster both ways, it raises the growth a few cycles later from 0.0027 to 0.0045, the most of 1 tried that pile up no residue. Over the last 20 of 200 more cycles the mean growth is 0.0081 with that haste, and 0.0036 without."}}, "optB88-vdW": {"outcomes": {"50 to 250 °C": "no growth of Rh, with solid C favoured", "275 to 300 °C": "no growth of Rh, with solid RhO2 favoured", "325 to 650 °C": "self-limited growth"}, "°C": [100, 150, 200, 250, 300, 350, 400], "Rh in a cycle": [0, 0, 0, 0, 0.1, 5.1, 5.1], "Rh from the precursor alone, with no sink for its carbon": [0, 0, 0, 0, 0, 0, 0], "Rh from the precursor alone, if its residues can form solids, and its carbon graphite, with no barrier": [0.0059, 0, 0, 0, 0, 0, 0], "still_changing_in_the_last_cycle": "300 °C", "earlier_cycles_that_did_grow_where_the_last_doesn't,_if_ten_or_more": {"125 °C": 11, "200 °C": 16, "225 °C": 15, "250 °C": 20, "275 °C": 38, "300 °C": 91}, "C left in broken ligands by its first dose": [6.5, 8.0, 11, 11, 7.4, 7.2, 7.1], "at_300_°C_where_the_cycles_give_no_growth": {"left_on_each_nm2": {"O*": 9.5, "CF3C(O)O*": 5.1, "F*": 0.075}, "most_limiting_step": "CF3C(O)O* → CF3* + CO2*, in the dose and purge of H2O2. Its barrier on the bare face is 1.86 eV. Made ten times faster both ways, it raises the growth a few cycles later from 0.1 to 3.2, the most of 33 tried that pile up no residue. Over the last 20 of 200 more cycles the mean growth is 3.7 with that haste, and 0.1 without."}}, "RPBE": {"outcomes": {"50 to 200 °C": "no growth of Rh, with solid C favoured", "225 °C": "self-limited growth, with solid C favoured", "250 to 500 °C": "self-limited growth", "525 °C": "no growth of Rh", "550 to 650 °C": "etching"}, "°C": [100, 150, 200, 250, 300, 350, 400], "Rh in a cycle": [0, 0.013, 0.066, 0.43, 0.6, 0.61, 0.52], "Rh from the precursor alone, with no sink for its carbon": [0, 0, 0, 0, 0, 0, 0], "Rh from the precursor alone, if its residues can form solids, and its carbon graphite, with no barrier": [0, 0, 0, 0, 0, 0, 0], "C left in broken ligands by its first dose": [0.51, 0.56, 0.65, 1.6, 1.7, 1.5, 1.4], "at_200_°C_where_the_cycles_give_no_growth": {"left_on_each_nm2": {"O*": 7.8, "CF*": 4.0}, "most_limiting_step": "CF* + O* → CFO*, in the dose and purge of H2O2. Its barrier on the bare face is 1.78 eV. Made ten times faster both ways, it raises the growth a few cycles later from 0.066 to 0.2, the most of 23 tried that pile up no residue. Over the last 20 of 200 more cycles the mean growth is 0.2 with that haste, and 0.066 without."}}, "rev-vdW-DF2, if every adsorbate crowds every other": {"50 to 225 °C": "no growth of Rh, with solid C favoured", "250 °C": "self-limited growth, with solid C favoured", "275 to 425 °C": "no growth of Rh, with solid RhO2 favoured", "450 to 650 °C": "self-limited growth"}}, "one_simulated_cycle": {"about": "Cycle 29 of rev-vdW-DF2's simulation at 325 °C, on each nm². Only the largest amounts are given.", "doses": [{"dose": "Rh(hfac)(CO)2", "gases_given_off_less_taken_up": {"CO(g)": 8.1, "CO2(g)": 5.5, "Rh(hfac)(CO)2(g)": -4.7, "CF2O(g)": 4.5, "CF3CHO(g)": 2.6, "HF(g)": 1.5, "H2(g)": 0.26}, "left_after_its_purge": {"CF*": 9.6, "O*": 1.1, "F*": 0.33, "CF3C(O)O*": 0.076}}, {"dose": "H2O2", "gases_given_off_less_taken_up": {"H2O2(g)": -90, "H2O(g)": 85, "O2(g)": 34, "HF(g)": 10, "CO2(g)": 9.6, "H2(g)": 0.28}, "left_after_its_purge": {"O*": 8.6, "CF3C(O)O*": 0.055}}]}, "simulated_window_up_to_400_°C": {"rev-vdW-DF2": "250 to 400 °C", "r²SCAN+rVV10": "250 to 400 °C", "optB88-vdW": "325 to 400 °C", "RPBE": "250 to 400 °C", "agreement": "All have one, and share 325 to 400 °C.", "rev-vdW-DF2, if every adsorbate crowds every other": "none", "rev-vdW-DF2, if the steps whose tops weren't found have no barrier": "225 to 400 °C", "what the precursor's own deposition leaves of each window if its carbon can also become graphite with no barrier": {"rev-vdW-DF2": "250 to 400 °C", "r²SCAN+rVV10": "250 to 400 °C", "optB88-vdW": "325 to 400 °C", "RPBE": "250 to 400 °C"}, "caveat": "Within rev-vdW-DF2's window, a long dose of the precursor by itself favours solid RhF3. It might go on decomposing on that solid, which the model can't show, so a real window may end far lower.", "solids_within_a_cycle": "At 325 °C rev-vdW-DF2 favours solid C after Rh(hfac)(CO)2, by 0.30 eV an atom; and RhO2 after H2O2, by 0.10 eV an atom. The model keeps such atoms on top, for another dose to remove, so a real film may be less pure, or that solid.", "self-limited growth, without the window's other conditions": {"rev-vdW-DF2": "200 and 250 to 400 °C", "r²SCAN+rVV10": "150 to 400 °C", "optB88-vdW": "325 to 400 °C", "RPBE": "225 to 400 °C"}}}